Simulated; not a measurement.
{"formula": "Mg2HgZn2Se5", "space_group": "I-4m2", "property": "relaxed structure and formation energy", "method": {"name": "r²SCAN+rVV10", "program": "dft", "known_error": "On compounds with a large volume per atom in our tests, it missed measured formation enthalpies by 0.06 eV per atom and volumes by 1.7% on average. Its competing phases and elements may have used one too. Put on one zero, their energies agreed within 0.13 meV per atom in nine of ten, but about one magnetic run in fifty ended in another state."}, "notes": ["A learned potential took the relaxation's first steps, and DFT finished it. No distortion of lower symmetry was looked for, except any that an order of spins or orbitals brings, so the crystal may be unstable against one.", "The values with spin–orbit coupling rest on a further run, with no atom moved. All the others leave it out.", "The hull is built from a list of measured and predicted phases of these elements, in the same method. Most of those were relaxed by a learned potential and then loosely by DFT, which in a few left the potential's cell as it was.", "A label such as Se1 counts that element's sites, in the structure's order.", "Our list of phases has no other structure of this formula, so none was compared.", "The gap in r²SCAN+rVV10 is typically 20 to 30% too narrow, by our tests."], "structure": {"cell": {"a": 4.123, "c": 29.506}, "sites": [["Mg", "4e", 0, 0, 0.1987], ["Hg", "2a", 0, 0, 0], ["Zn", "4e", 0, 0, 0.3985], ["Se", "2c", 0, 0.5, 0.25], ["Se", "4f", 0, 0.5, 0.0562], ["Se", "4f", 0, 0.5, 0.6475]], "relaxed_in": "r²SCAN+rVV10", "before_relaxation": {"source": "a calculated one, made by putting other elements into a structure from the Materials Project or the Crystallography Open Database and relaxing it with the learned potential PET-OMat", "space_group": "I-4m2", "cell": {"a": 4.196, "c": 29.881}, "sites": [["Mg", "4e", 0, 0, 0.1991], ["Hg", "2a", 0, 0, 0], ["Zn", "4e", 0, 0, 0.398], ["Se", "2c", 0, 0.5, 0.25], ["Se", "4f", 0, 0.5, 0.0565], ["Se", "4f", 0, 0.5, 0.6483]]}}, "values": {"formation_energy_eV_per_atom": -0.942, "energy_above_hull_meV_per_atom": 29, "cohesive_energy_eV_per_atom": 3.07, "band_gap_eV": 1.41, "gap_is_direct": true, "least_direct_gap_eV": 1.41, "density_g_per_cm3": 5.13, "volume_Å3_per_atom": 25.08, "magnetic_order": "none", "formation_energy_with_spin_orbit_eV_per_atom": -0.944, "band_gap_with_spin_orbit_eV": 1.31, "least_direct_gap_with_spin_orbit_eV": 1.31, "dimensions_of_bonding": 3, "is_polar": false, "nearest_neighbours_Å": {"Zn–Se": 2.46, "Mg–Se": 2.56, "Hg–Se": 2.65}, "neighbours": {"Mg": "4 Se at 2.56 Å [MgSe₄ tetrahedron]", "Hg": "4 Se at 2.65 Å [HgSe₄ tetrahedron, angles 102 to 113°]", "Zn": "4 Se (2 at 2.46 and 2 at 2.47 Å) [ZnSe₄ tetrahedron, angles 107 to 114°]", "Se1": "4 Mg at 2.56 Å", "Se2": "2 Zn at 2.46 Å and 2 Hg at 2.65 Å", "Se3": "2 Zn at 2.47 Å and 2 Mg at 2.56 Å"}, "lowest_mixture_of_other_formulas": [{"formula": "MgSe", "space_group": "Fm-3m", "share_of_atoms": 0.4, "formation_energy_eV_per_atom": -1.473, "structure_is_from": "the Materials Project"}, {"formula": "ZnSe", "space_group": "F-43m", "share_of_atoms": 0.4, "formation_energy_eV_per_atom": -0.828, "structure_is_from": "the Materials Project"}, {"formula": "HgSe", "space_group": "P3_221", "share_of_atoms": 0.2, "formation_energy_eV_per_atom": -0.254, "structure_is_from": "the Materials Project"}], "energy_above_that_mixture_meV_per_atom": 29}, "notes_on_the_results": {"notes": ["Through its 4 Se, Mg shares corners with 8 Mg (Mg–Se–Mg 107 to 110°) and 4 Zn. Through its 4 Se, Hg shares corners with 4 Hg (Hg–Se–Hg 102°) and 8 Zn. Through its 4 Se, Zn shares corners with 4 Mg, 4 Hg and 4 Zn (Zn–Se–Zn 113 to 114°).", "The formation energy is relative to hcp Mg, solid Hg, hcp Zn and trigonal Se.", "The HgSe in the mixture lies 24 meV per atom below its usual form, which is in space group F-43m (COD 9000047).", "No moments survive from a start with parallel spins.", "The band gap is direct, at Γ."]}, "run_times": {"relaxation_and_ground_state": ["r²SCAN+rVV10 single point, 3 runs (10 atoms): from 7 s (25 k-points) to 15 s (243 k-points) on 4 vCPUs (Intel Xeon 6975P-C), summing to 34 s.", "r²SCAN+rVV10 relaxation (10 atoms, 49 k-points, 5 steps): 20 s on 4 vCPUs (Intel Xeon 6975P-C).", "r²SCAN+rVV10 single point with band energies, 4 runs (10 atoms, 49 k-points): from 7 s to 20 s (both of those: bands at 4 k-points) on 4 vCPUs (Intel Xeon), summing to 61 s.", "r²SCAN+rVV10+SOC single point with band energies (10 atoms, 25 k-points, bands at 8 k-points): 31 s on 4 vCPUs (Intel Xeon Platinum 8488C).", "Together these used 9.7 vCPU-minutes."]}}